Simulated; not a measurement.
{"formula": "Ba2CoRuO6", "space_group": "I4/mmm", "property": "altermagnetism and spin splitting", "method": {"name": "r²SCAN+U (U = 2.3 eV on Co)", "program": "dft", "known_error": "Its classing of a given order agreed with a second analysis for all 137 antiferromagnets in our tests, so it is as sure as the calculated order and structure."}, "notes": ["These values belong to the calculated collinear order, which may well not be the real one, and another order would have others.", "In the calculated order, spins are opposed in all of the Co–Ru pairs at 3.92 Å and in none at 4.07 Å. The real crystal's pattern can be another.", "The remaining notes are on the crystal's structure and ground state.", "r²SCAN+U can choose the wrong magnetic order, or give one to a crystal that really has none.", "With a U, an order of the d orbitals can distort a crystal far more than it really does."], "caution": "The crystal's structure or ground state is in some doubt; see the notes after the results.", "values": {"is_altermagnet": false, "largest_spin_moment_within_a_sphere_μB": 2.72}, "structure": {"cell": {"a": 5.756, "c": 7.836}, "sites": [["Ba", "4d", 0, 0.5, 0.25], ["Co", "2a", 0, 0, 0], ["Ru", "2b", 0, 0, 0.5], ["O", "4e", 0, 0, 0.2523], ["O", "8h", 0.2619, 0.2619, 0]], "relaxed_in": "r²SCAN+U (U = 2.3 eV on Co)", "starting_structure": "a calculated one from the Alexandria database"}, "ground_state": {"method": "r²SCAN+U", "program": "dft", "energy_above_hull_meV_per_atom": 38, "magnetic_order": "antiferromagnetic"}, "notes_on_the_results": {"notes": ["It isn't an altermagnet, since a translation takes one spin's atoms to the other's, which makes the two spins' bands the same at every k-point. None of the orders that were searched is one.", "The remaining notes are on the crystal's structure and ground state.", "The crystal's relaxation began in space group Fm-3m with 10 atoms in the primitive cell, and didn't keep that symmetry.", "The crystal lies 38 meV per atom above another structure of this formula, one from our own calculations in space group C2/m.", "Against the structure on which the magnetic orders were first compared, the lowest one's relaxation strains the crystal by up to 2.7% and shifts atoms by up to 0.06 Å.", "The crystal comes out as a metal with its U, which suits insulators: a U favours moments, and an order of charges or orbitals that would open a gap can be missed.", "The ground state leaves out spin–orbit coupling, which is strong on Ru, and can change or remove the moments, and with them the order and any gap."]}}